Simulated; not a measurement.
{"formula": "OsS2", "space_group": "Pa-3", "property": "relaxed structure and ground state", "method": {"name": "r²SCAN+D4", "program": "dft", "in_general": "The crystal is relaxed with density functional theory in a plane-wave PAW code, using r²SCAN+D4, with spin. That is r²SCAN, a meta-GGA functional, with the D4 correction for dispersion forces. DFT starts from a learned potential's guess (PET-MAD or PET-OMat) where that lies near the starting structure, and from the starting structure too where the guess goes far. A few collinear magnetic orders are tried wherever a moment survives, and the relaxation keeps the starting symmetry unless such an order lowers it. All this is at 0 K, for perfectly ordered crystals, without zero-point energy, spin–orbit coupling or a Hubbard U. D4 adds an attraction between pairs of atoms, whose strength goes by their elements, their numbers of neighbours and their estimated charges, and a term for triples. For many elements the pairs' strength can change abruptly with the number of neighbours, which put steps of up to 40 meV per atom in the energies of their measured crystals as we scaled the cells. Such steps turned up with Be, Na, Mg, K, Ca, Cr, Mn, Fe, Co, Ni, Rb, Sr, Tc, Ru, Pd, In, Sn, Cs, Ba, Eu, Re, Os, Tl and Pb, though seldom with some of them. Smaller ones, of up to about 7 meV per atom, also turned up with some of the other elements, most often Mo and W."}, "notes": ["The dispersion term of r²SCAN+D4 can change abruptly with an atom's number of neighbours. As we scaled measured crystals' cells, this put steps of up to 13 meV per atom in the energies of some with Os. We didn't check this crystal or its elements' references for such a step. One could make its cell and energy wrong."], "structure": {"cell": {"a": 5.624}, "sites": [["Os", "4a", 0, 0, 0], ["S", "8c", 0.3851, 0.3851, 0.3851]], "relaxed_in": "r²SCAN+D4", "starting_structure": "a measured one from the Crystallography Open Database", "before_relaxation": {"space_group": "Pa-3", "cell": {"a": 5.619}, "sites": [["Os", "4a", 0, 0, 0], ["S", "8c", 0.3862, 0.3862, 0.3862]]}}, "values": {"volume_Å3_per_atom": 14.82, "density_g_per_cm3": 9.5, "formation_energy_eV_per_atom": -0.538, "band_gap_eV": 0.15, "least_direct_gap_eV": 0.44, "magnetic_order": "none"}, "measured": ["Measured at an unlisted temperature: a = 5.619 Å (Stingl et al., Zeitschrift für Kristallographie, 1992; COD 9008419). The relaxed volume is 0.3% larger. In the measured cell, the relaxed fractional coordinates put every atom within 0.02 Å of its measured place."], "notes_on_the_results": {"notes": ["Relaxed OsS₂: space group Pa-3, 12 atoms in the primitive cell, 14.82 Å³ per atom, 9.50 g/cm³", "Neighbours: Os has 6 S at 2.35 Å [OsS₆ octahedron, angles 86 to 94°]. S has 1 S at 2.24 Å and 3 Os at 2.35 Å. The shortest Os–Os distance is 3.98 Å.", "Formation energy: −0.538 eV per atom, from hcp Os (space group P6_3/mmc) and orthorhombic S₈ (space group Fddd).", "Magnetism: no moments survive from a start with parallel spins.", "Band gap (r²SCAN+D4): 0.15 eV, indirect, from a point near k = (0.45, 0, 0) to Γ. The least direct gap is 0.44 eV, at Γ. Here k is in the reciprocal axes of the conventional cell."]}, "run_times": {"this_calculation": ["r²SCAN+D4 single point, 5 runs (12 atoms): from 4 s (5×5×5 k-mesh, light settings) to 13 s (5×5×5 k-mesh, spin-polarised, light settings) on 4 vCPUs (Intel Xeon), summing to 40 s.", "r²SCAN+D4 relaxation (12 atoms, 5×5×5 k-mesh, 5 steps): 20 s on 4 vCPUs (Intel Xeon).", "r²SCAN+D4 single point with band energies, 3 runs (12 atoms, 128 k-points): from 6 s (bands at 13 k-points) to 19 s (bands at 59 k-points) on 4 vCPUs (Intel Xeon), summing to 31 s.", "Together these used 6.1 vCPU-minutes."]}}